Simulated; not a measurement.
{"formula": "Ge", "space_group": "P4_2/mnm", "property": "spin–orbit splittings at the band edges", "method": {"name": "r²SCAN with spin–orbit coupling", "program": "dft", "known_error": "In our tests on 11 semiconductors with no atom heavier than tellurium, r²SCAN's split-off energies were typically 5% under the measured ones (in Carrier and Wei, arXiv:cond-mat/0403409), while its gaps are usually too narrow, and its spin splittings have had only one test against measurement (Sakano et al., arXiv:1205.3005)."}, "notes": ["The bands, and so the gap, were made self-consistent with spin–orbit coupling, with no atom moved.", "The crystal has an inversion, which with time reversal keeps every level twofold, so no band's spins are split.", "The remaining notes are on the crystal's structure and ground state.", "The gap in r²SCAN is typically 20 to 30% too narrow, by our tests."], "caution": "The crystal's structure or ground state is in some doubt; see the notes after the results.", "structure": {"cell": {"a": 5.581, "c": 10.009}, "sites": [["Ge", "4d", 0, 0.5, 0.25], ["Ge", "8j", 0.1562, 0.1562, 0.1237]], "relaxed_in": "r²SCAN", "starting_structure": "a calculated one from the Open Quantum Materials Database"}, "values": {"r²SCAN_gap_without_the_coupling_eV": 1.22, "r²SCAN_gap_with_the_coupling_eV": 1.21, "valence_top_at": "A", "conduction_bottom_at": "A", "valence_spin_splitting_meV": 0, "valence_spin_splitting_coefficient_α_eV_Å": 0, "conduction_spin_splitting_meV": 0, "conduction_spin_splitting_coefficient_α_eV_Å": 0}, "ground_state": {"method": "r²SCAN", "program": "dft", "energy_above_hull_meV_per_atom": 112, "magnetic_order": "none"}, "notes_on_the_results": {"notes": ["Without the coupling, neither edge is a threefold level that lies clear of the other bands, so no split-off energy is given.", "The remaining notes are on the crystal's structure and ground state.", "Another structure of this formula, a measured one (COD 9011999) in space group Fd-3m, lies 111 meV per atom below the crystal."]}, "run_times": {"this_property": ["r²SCAN+SOC single point with band energies (12 atoms, 36 k-points, with a search for the band edges over many further k-points): 14 s on 16 vCPUs (Intel Xeon)."]}}